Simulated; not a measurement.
{"formula": "Nd4Ga2O9", "space_group": "P2_1/c", "property": "electric field gradients and quadrupole couplings", "method": {"name": "r²SCAN", "program": "our DFT code", "known_error": "In our tests on 74 crystals, 83 quadrupole couplings of various elements lay typically 10% from the measured ones, and within 25% four times in five, though small ones can be far off."}, "notes": ["The gradients are for atoms at rest. Vzz is the tensor's principal value of largest size. A coupling is the size of eQVzz/h, for the isotope's tabulated quadrupole moment Q (Stone, IAEA, INDC(NDS)-0833, 2021). A site's number counts its element's sites in the structure's order.", "Any hyperfine field from the 4f moments of Nd is left out.", "The remaining notes are on the crystal's structure and ground state.", "Nd is calculated as trivalent, with its 4f electrons held in the core, so their moment and levels are left out. Its PAW file is pslibrary's, regenerated with an added f projector that was set by agreement with VASP.", "The gap in r²SCAN is usually too narrow, but the 4f levels that are left out, above all Pr's and Tb's, can really lie inside a wide gap, and make the real one narrower still."], "caution": "Some of these results are doubtful; see the notes after them.", "values": {"sites": {"Nd1": {"Vzz_1e21_V_per_m2": null}, "Nd2": {"Vzz_1e21_V_per_m2": null}, "Nd3": {"Vzz_1e21_V_per_m2": null}, "Nd4": {"Vzz_1e21_V_per_m2": null}, "Ga1": {"Vzz_1e21_V_per_m2": 7.64, "asymmetry": 0.89, "Vzz_axis": "at 75° to its shortest bond (to O)", "isotope": "69Ga", "quadrupole_coupling_size_MHz": 31.6, "highest_NQR_line_MHz": 17.8}, "Ga2": {"Vzz_1e21_V_per_m2": 7.95, "asymmetry": 0.57, "Vzz_axis": "at 76° to its shortest bond (to O)", "isotope": "69Ga", "quadrupole_coupling_size_MHz": 32.9, "highest_NQR_line_MHz": 17.3}, "O1": {"Vzz_1e21_V_per_m2": -1.09, "asymmetry": 0.99, "isotope": "17O", "quadrupole_coupling_size_MHz": 0.676, "highest_NQR_line_MHz": 0.179}, "O2": {"Vzz_1e21_V_per_m2": 4.41, "asymmetry": 0.87, "isotope": "17O", "quadrupole_coupling_size_MHz": 2.73, "highest_NQR_line_MHz": 0.737}, "O3": {"Vzz_1e21_V_per_m2": 6.52, "asymmetry": 0.12, "isotope": "17O", "quadrupole_coupling_size_MHz": 4.04, "highest_NQR_line_MHz": 1.21}, "O4": {"Vzz_1e21_V_per_m2": 5.23, "asymmetry": 0.19, "isotope": "17O", "quadrupole_coupling_size_MHz": 3.24, "highest_NQR_line_MHz": 0.964}, "O5": {"Vzz_1e21_V_per_m2": 5.24, "asymmetry": 0.16, "isotope": "17O", "quadrupole_coupling_size_MHz": 3.24, "highest_NQR_line_MHz": 0.969}, "O6": {"Vzz_1e21_V_per_m2": 5.04, "asymmetry": 0.19, "isotope": "17O", "quadrupole_coupling_size_MHz": 3.12, "highest_NQR_line_MHz": 0.93}, "O7": {"Vzz_1e21_V_per_m2": 4.2, "asymmetry": 0.21, "isotope": "17O", "quadrupole_coupling_size_MHz": 2.6, "highest_NQR_line_MHz": 0.774}, "O8": {"Vzz_1e21_V_per_m2": 1.17, "asymmetry": 0.42, "isotope": "17O", "quadrupole_coupling_size_MHz": 0.724, "highest_NQR_line_MHz": 0.211}, "O9": {"Vzz_1e21_V_per_m2": 5.57, "asymmetry": 0.13, "isotope": "17O", "quadrupole_coupling_size_MHz": 3.45, "highest_NQR_line_MHz": 1.03}}}, "structure": {"cell": {"a": 7.789, "b": 11.02, "c": 11.543, "beta": 109.09}, "sites": [["Nd", "4e", 0.0222, 0.1047, 0.2836], ["Nd", "4e", 0.1653, 0.6232, 0.5699], ["Nd", "4e", 0.3342, 0.1205, 0.9107], ["Nd", "4e", 0.4758, 0.5889, 0.1924], ["Ga", "4e", 0.1552, 0.185, 0.6151], ["Ga", "4e", 0.2833, 0.6879, 0.8728], ["O", "4e", 0.0672, 0.0097, 0.8969], ["O", "4e", 0.0677, 0.7486, 0.8865], ["O", "4e", 0.1385, 0.2294, 0.4605], ["O", "4e", 0.2036, 0.0309, 0.6773], ["O", "4e", 0.2659, 0.7261, 0.2319], ["O", "4e", 0.2812, 0.5282, 0.8333], ["O", "4e", 0.2847, 0.2241, 0.2487], ["O", "4e", 0.4227, 0.0055, 0.1053], ["O", "4e", 0.4266, 0.7346, 0.0242]], "relaxed_in": "r²SCAN", "starting_structure": "a calculated one from the Materials Project"}, "ground_state": {"method": "r²SCAN", "program": "our DFT code", "energy_above_hull_meV_per_atom": 14, "magnetic_order_without_4f_moments": "none"}, "notes_on_the_results": {"notes": ["In 10²¹ V/m², Vzz comes out as −13.3 (asymmetry 0.77) at Nd1, −11.7 (asymmetry 0.50) at Nd2, +16.0 (asymmetry 0.51) at Nd3 and +21.8 (asymmetry 0.45) at Nd4. That isn't given as a value, since the 4f electrons are frozen as a round shell, which leaves out their own gradient.", "By Löwdin's projections, Ga1's p orbital along the axis of Vzz holds 0.42 electrons, and the two across it 0.46 each on average; Ga2's p orbital along the axis of Vzz holds 0.43 electrons, and the two across it 0.47 each on average. These counts move charge from anions to cations, so they compare only between sites with like neighbours, and to about 0.03 electron. In our tests an imbalance of under 0.2 electron followed the gradient poorly.", "Where the asymmetry is near 1, Vzz's sign and axis say little."]}, "run_times": {"this_property": ["Our DFT code, r²SCAN single point with electric field gradients (60 atoms, 48 k-points): 44 s on 16 vCPUs (AMD EPYC).", "Our DFT code, r²SCAN single point (60 atoms, 48 k-points): 1.9 min on 16 vCPUs (Intel Xeon).", "Together these used 41 vCPU-minutes."]}}